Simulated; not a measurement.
{"formula": "Ag2GaAlO4", "space_group": "P-3m1", "property": "point defect", "of": {"defect": "Ga on Al's site"}, "method": {"name": "r²SCAN supercell at one k-point, searched from several starting structures in PBEsol, corrected for its size, and set against HSE06's band edges", "program": "VASP 6.6.1, with our DFT code for the band edges and the permittivity, and pydefect 0.10.1 for the correction", "known_error": "This sort of defect wasn't checked systematically, but donors' levels deeper than 0.1 eV were 0.4 eV from measured ones on average, and anion vacancies' 0.6 eV; formation energies were 0.5 eV off for Schottky and Frenkel pairs, nearly all in halides, and a like calculation of neutral oxygen vacancies was 0.8 eV off."}, "notes": ["Charges from +2 to −2 were calculated, in a supercell of 96 atoms whose images lie 10.2 Å apart. There, at one mean-value k-point, away from Γ, VASP relaxed 14 defect structures with PBEsol, and then, with r²SCAN, the best at each charge that the defect held. A relaxation stops, often at its first step in the second functional, once it is predicted to gain under 4 meV more in the first or 8 meV in the second, and that gain is counted. One that runs out of steps may have up to 50 meV left. The size correction (after Kumagai and Oba) uses a static permittivity of 8.2 to 11.4 by axis.", "An electron that might trap itself beside it wasn't sought. Only the nearest neighbours are listed, so longer bonds may be left out. HSE06 often makes so wide a gap too narrow, by a few tenths of an eV or, in the widest, by over 2 eV, so levels may lie further from one edge or both than is given, and one just inside the true gap may be missed. The edges' error also passes into the formation energies of charged states, and of those with a shallow or localised carrier.", "The remaining notes are on the crystal's structure and ground state.", "r²SCAN puts Cu's and Ag's filled d levels too high, so such a compound's gap is typically 0.8 to 1.5 eV too narrow, and can close."], "caution": "Some of these results are doubtful; see the notes after them.", "values": {"host_band_gap_eV": 2.42, "stable_charges": [0], "transition_levels": [], "formation_energy_with_fermi_level_at_valence_band_top_eV": {"0": 0.05}, "formation_energy_with_fermi_level_in_mid_gap_eV": 0.05, "growth_for_these_energies": {"chemical_potentials_from_elements_at_0_K_eV": {"Ga": -3.86, "Al": -6.89}, "in_equilibrium_with": ["the phases into which the crystal would decompose, in its place", "elemental Ag", "solid AgAlO₂ from the Materials Project", "solid AgGaO₂ from the Materials Project", "solid Al₂O₃ from the Materials Project"]}}, "structure": {"cell": {"a": 2.931, "c": 12.349}, "sites": [["Ag", "2d", "1/3", "2/3", 0.253], ["Ga", "1a", 0, 0, 0], ["Al", "1b", 0, 0, 0.5], ["O", "2d", "1/3", "2/3", 0.0827], ["O", "2d", "1/3", "2/3", 0.4238]], "relaxed_in": "r²SCAN", "starting_structure": "a calculated one from the Open Quantum Materials Database"}, "ground_state": {"method": "r²SCAN", "program": "our DFT code", "energy_above_hull_meV_per_atom": 8, "magnetic_order": "none"}, "notes_on_the_results": {"notes": ["Aligned by the mean electrostatic potential, HSE06's valence-band top lies 0.69 eV below r²SCAN's, and its conduction-band bottom 0.24 eV above r²SCAN's, whose gap is 1.49 eV with the supercell's settings. Unless it is said below, a deep level stays put while those edges move, so its depth changes by that edge's shift.", "The defect is neutral at every Fermi level, with no level in the gap.", "At a charge of 0, it has 6 O at 2.01 Å, where Al had 6 O at 1.94 Å.", "By these energies the crystal can't form from O₂ at 1000 K and 1 bar (−1.10 eV for O), so, of the growths that its competing phases allow, the one that needs the least of that gas is taken, whether or not it is the best. These energies put the crystal 8 meV per atom above its competing phases of other formulas, which is within the functional's error, so it is taken as level with them, which narrows the chemical potentials' range or fixes them."]}, "run_times": {"this_property": ["Our DFT code, r²SCAN single point (8 atoms, 128 k-points): 5 s on 4 vCPUs (AMD EPYC).", "Our DFT code, HSE06 single point with band energies (8 atoms, 225 k-points, bands at 3 k-points): 62 s on 16 vCPUs (AMD EPYC).", "Our DFT code, r²SCAN single point with band energies (8 atoms, 225 k-points, bands at 4 k-points): 7 s on 4 vCPUs (AMD EPYC).", "Our DFT code, r²SCAN DFPT Γ-point phonons, permittivity and Born charges with their ground state (8 atoms, 225 k-points, further k-points of its own for the field's response): 18 s on 16 vCPUs (AMD EPYC).", "pydefect, finite-size charge corrections, 11 runs: 2 to 4 s each on 4 vCPUs, summing to 31 s.", "Its runs, timed or not, include those on the perfect crystal, and any on an element, but not those behind its hull of competing phases."]}}